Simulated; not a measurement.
{"formula": "C9H7Mo2N7O6", "space_group": "P-1", "property": "electric field gradients and quadrupole couplings", "method": {"name": "r²SCAN+rVV10", "program": "dft", "known_error": "In our tests on 74 crystals, 83 quadrupole couplings of various elements lay typically 10% from the measured ones, and within 25% four times in five, though small ones can be far off."}, "notes": ["The gradients are for atoms at rest. Vzz is the tensor's principal value of largest size. A coupling is the size of eQVzz/h, for the isotope's tabulated quadrupole moment Q (Stone, IAEA, INDC(NDS)-0833, 2021). A site's number counts its element's sites in the structure's order.", "Our tests had no ²H, and no ¹⁴N in a molecule. Where water or a CH₃, NH₃ or NH₄ group turns, a measured coupling is an average, and can be far smaller.", "The remaining notes are on the crystal's structure and ground state.", "The gap in r²SCAN+rVV10 is typically 20 to 30% too narrow, by our tests."], "caution": "Some of these results are doubtful; see the notes after them.", "values": {"sites": {"Mo1": {"Vzz_1e21_V_per_m2": -6.22, "asymmetry": 0.6, "isotope": "95Mo", "quadrupole_coupling_size_MHz": 3.31, "highest_NQR_line_MHz": 0.935}, "Mo2": {"Vzz_1e21_V_per_m2": 6.41, "asymmetry": 0.9, "isotope": "95Mo", "quadrupole_coupling_size_MHz": 3.41, "highest_NQR_line_MHz": 0.917}, "C1": {"Vzz_1e21_V_per_m2": -2.34, "asymmetry": 0.1}, "C2": {"Vzz_1e21_V_per_m2": 2.69, "asymmetry": 0.27}, "C3": {"Vzz_1e21_V_per_m2": 2.99, "asymmetry": 0.1}, "C4": {"Vzz_1e21_V_per_m2": -2.76, "asymmetry": 0.09}, "C5": {"Vzz_1e21_V_per_m2": -3.22, "asymmetry": 0.63}, "C6": {"Vzz_1e21_V_per_m2": 2.92, "asymmetry": 0.07}, "C7": {"Vzz_1e21_V_per_m2": 2.35, "asymmetry": 0.63}, "C8": {"Vzz_1e21_V_per_m2": -1.78, "asymmetry": 0.55}, "C9": {"Vzz_1e21_V_per_m2": 2.77, "asymmetry": 0.33}, "O1": {"Vzz_1e21_V_per_m2": 6.22, "asymmetry": 0.75, "isotope": "17O", "quadrupole_coupling_size_MHz": 3.85, "highest_NQR_line_MHz": 1.06}, "O2": {"Vzz_1e21_V_per_m2": 6.12, "asymmetry": 0.83, "isotope": "17O", "quadrupole_coupling_size_MHz": 3.79, "highest_NQR_line_MHz": 1.03}, "O3": {"Vzz_1e21_V_per_m2": 5.3, "asymmetry": 0.08, "isotope": "17O", "quadrupole_coupling_size_MHz": 3.28, "highest_NQR_line_MHz": 0.983}, "O4": {"Vzz_1e21_V_per_m2": 4.38, "asymmetry": 0.27, "isotope": "17O", "quadrupole_coupling_size_MHz": 2.71, "highest_NQR_line_MHz": 0.802}, "O5": {"Vzz_1e21_V_per_m2": 5.05, "asymmetry": 0.04, "isotope": "17O", "quadrupole_coupling_size_MHz": 3.12, "highest_NQR_line_MHz": 0.937}, "O6": {"Vzz_1e21_V_per_m2": 5.71, "asymmetry": 0.18, "isotope": "17O", "quadrupole_coupling_size_MHz": 3.54, "highest_NQR_line_MHz": 1.05}, "N1": {"Vzz_1e21_V_per_m2": -6.63, "asymmetry": 0.96, "Vzz_axis": "at 39° to its shortest bond (to C)", "isotope": "14N", "quadrupole_coupling_size_MHz": 3.28, "highest_NQR_line_MHz": 3.25}, "N2": {"Vzz_1e21_V_per_m2": -6.97, "asymmetry": 0.93, "Vzz_axis": "at 38° to its shortest bond (to C)", "isotope": "14N", "quadrupole_coupling_size_MHz": 3.44, "highest_NQR_line_MHz": 3.38}, "N3": {"Vzz_1e21_V_per_m2": -4.53, "asymmetry": 0.07, "Vzz_axis": "at 86° to its shortest bond (to C)", "isotope": "14N", "quadrupole_coupling_size_MHz": 2.24, "highest_NQR_line_MHz": 1.72}, "N4": {"Vzz_1e21_V_per_m2": -9.15, "asymmetry": 0.48, "Vzz_axis": "at 48° to its shortest bond (to N)", "isotope": "14N", "quadrupole_coupling_size_MHz": 4.52, "highest_NQR_line_MHz": 3.94}, "N5": {"Vzz_1e21_V_per_m2": -9.23, "asymmetry": 0.28, "Vzz_axis": "at 64° to its shortest bond (to N)", "isotope": "14N", "quadrupole_coupling_size_MHz": 4.56, "highest_NQR_line_MHz": 3.74}, "N6": {"Vzz_1e21_V_per_m2": 5.64, "asymmetry": 0.61, "Vzz_axis": "at 87° to the line to its nearest atom, an H", "isotope": "14N", "quadrupole_coupling_size_MHz": 2.79, "highest_NQR_line_MHz": 2.52}, "N7": {"Vzz_1e21_V_per_m2": -9.09, "asymmetry": 0.46, "Vzz_axis": "at 67° to its shortest bond (to N)", "isotope": "14N", "quadrupole_coupling_size_MHz": 4.49, "highest_NQR_line_MHz": 3.89}, "H1": {"Vzz_1e21_V_per_m2": 2.82, "asymmetry": 0.07, "isotope": "2H", "quadrupole_coupling_size_MHz": 0.195, "highest_NQR_line_MHz": 0.15}, "H2": {"Vzz_1e21_V_per_m2": 2.9, "asymmetry": 0.09, "isotope": "2H", "quadrupole_coupling_size_MHz": 0.2, "highest_NQR_line_MHz": 0.155}, "H3": {"Vzz_1e21_V_per_m2": 2.83, "asymmetry": 0.05, "isotope": "2H", "quadrupole_coupling_size_MHz": 0.196, "highest_NQR_line_MHz": 0.149}, "H4": {"Vzz_1e21_V_per_m2": 2.9, "asymmetry": 0.05, "isotope": "2H", "quadrupole_coupling_size_MHz": 0.2, "highest_NQR_line_MHz": 0.153}, "H5": {"Vzz_1e21_V_per_m2": 2.76, "asymmetry": 0.08, "isotope": "2H", "quadrupole_coupling_size_MHz": 0.191, "highest_NQR_line_MHz": 0.147}, "H6": {"Vzz_1e21_V_per_m2": 2.74, "asymmetry": 0.16, "isotope": "2H", "quadrupole_coupling_size_MHz": 0.189, "highest_NQR_line_MHz": 0.149}, "H7": {"Vzz_1e21_V_per_m2": 2.85, "asymmetry": 0.1, "isotope": "2H", "quadrupole_coupling_size_MHz": 0.197, "highest_NQR_line_MHz": 0.152}}}, "structure": {"cell": {"a": 7.145, "b": 7.221, "c": 13.326, "alpha": 87.33, "beta": 80.65, "gamma": 87.33}, "sites": [["Mo", "2i", 0.1836, 0.1204, 0.4323], ["Mo", "2i", 0.2036, 0.6178, 0.462], ["C", "2i", 0.0335, 0.3173, 0.746], ["C", "2i", 0.1669, 0.265, 0.9502], ["C", "2i", 0.2551, 0.281, 0.0346], ["C", "2i", 0.2658, 0.1348, 0.6804], ["C", "2i", 0.2768, 0.2245, 0.8571], ["C", "2i", 0.4418, 0.7937, 0.0667], ["C", "2i", 0.4523, 0.257, 0.0262], ["C", "2i", 0.449, 0.7141, 0.889], ["C", "2i", 0.4719, 0.1899, 0.8489], ["O", "2i", 0.0976, 0.381, 0.4427], ["O", "2i", 0.1295, 0.8732, 0.495], ["O", "2i", 0.1508, 0.0789, 0.3124], ["O", "2i", 0.3119, 0.557, 0.5642], ["O", "2i", 0.3813, 0.6423, 0.3624], ["O", "2i", 0.4222, 0.1304, 0.4254], ["N", "2i", 0.0133, 0.2901, 0.6521], ["N", "2i", 0.16, 0.1761, 0.6109], ["N", "2i", 0.192, 0.2212, 0.7675], ["N", "2i", 0.2195, 0.6934, 0.8061], ["N", "2i", 0.2579, 0.7375, 0.8946], ["N", "2i", 0.3838, 0.6458, 0.7512], ["N", "2i", 0.4688, 0.3444, 0.2017], ["H", "2i", 0.0137, 0.2823, 0.9591], ["H", "2i", 0.0571, 0.5935, 0.2026], ["H", "2i", 0.1697, 0.3091, 0.1077], ["H", "2i", 0.2901, 0.8199, 0.0723], ["H", "2i", 0.391, 0.0441, 0.67], ["H", "2i", 0.3916, 0.6047, 0.6775], ["H", "2i", 0.4423, 0.843, 0.2231]], "relaxed_in": "r²SCAN+rVV10", "starting_structure": "a measured one from the Crystallography Open Database"}, "ground_state": {"method": "r²SCAN+rVV10", "program": "dft", "energy_above_hull_meV_per_atom": 240, "magnetic_order": "none"}, "notes_on_the_results": {"notes": ["By Löwdin's projections, N4's p orbital along the axis of Vzz holds 1.48 electrons, and the two across it 1.05 each on average; N5's p orbital along the axis of Vzz holds 1.55 electrons, and the two across it 1.10 each on average; N7's p orbital along the axis of Vzz holds 1.54 electrons, and the two across it 1.10 each on average. These counts move charge from anions to cations, so they compare only between sites with like neighbours, and to about 0.03 electron. In our tests such counts followed large changes of a gradient, but not always those of about 10%.", "Where the asymmetry is near 1, Vzz's sign and axis say little."]}, "run_times": {"this_property": ["r²SCAN+rVV10 single point with electric field gradients (62 atoms, 72 k-points): 56 s on 16 vCPUs (AMD EPYC).", "r²SCAN+rVV10 single point (62 atoms, 72 k-points): 79 s on 16 vCPUs (AMD EPYC).", "Together these used 36 vCPU-minutes."]}}